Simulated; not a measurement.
{"formula": "V4Zn5", "space_group": "I4/mmm", "property": "phonon-limited electrical resistivity", "method": {"name": "An attempt at harmonic phonons and their coupling to each spin's electrons by linear response in PBEsol, without spin–orbit coupling", "program": "dft", "known_error": "It leaves out magnons and disorder of the spins, and in our tests it gave 0.24 to 0.79 times the measured resistivities of seven magnets that are ordered at 300 K, and Fe's current a polarisation of 21%, against 77% measured in a film (arXiv:2412.20531)."}, "notes": ["It's in PBEsol since we don't run r²SCAN's linear response on magnets."], "caution": "The crystal's structure or ground state is in some doubt; see the notes after the results.", "values": {"resistivity_300K_microohm_cm": null}, "structure": {"cell": {"a": 8.727, "c": 3.244}, "sites": [["V", "8i", 0.3421, 0, 0], ["Zn", "2a", 0, 0, 0], ["Zn", "8h", 0.3304, 0.3304, 0]], "relaxed_in": "r²SCAN", "starting_structure": "a calculated one from the Materials Project"}, "ground_state": {"method": "r²SCAN", "program": "dft", "energy_above_hull_meV_per_atom": 17, "magnetic_order": "antiferromagnetic"}, "notes_on_the_results": {"notes": ["No value is given. PBEsol loses its moments, so the response would be of another state than the ground state's. Either state may be the real one.", "The remaining notes are on the crystal's structure and ground state.", "DFT often gives a metal weak moments that the real one lacks, so this one's may not be real."]}, "run_times": {"this_property": ["PBEsol single point, 3 runs (9 atoms): from 7 s (81 k-points, spin-polarised) to 18 s (768 k-points, spin-polarised) on 4 vCPUs, summing to 41 s.", "PBEsol relaxation (9 atoms, 375 k-points, 6 steps): 14 s on 4 vCPUs (Intel Xeon Platinum 8488C).", "Together these used 3.7 vCPU-minutes."]}}